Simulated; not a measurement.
{"formula": "SrRhIrSn2", "space_group": "P4/nmm", "property": "electric field gradients and quadrupole couplings", "method": {"name": "r²SCAN", "program": "dft", "known_error": "These runs use's own PAW data, which differ from the ground state's."}, "notes": ["The gradients are for atoms at rest. Vzz is the tensor's principal value of largest size. A coupling is the size of eQVzz/h, for the isotope's tabulated quadrupole moment Q (Stone, IAEA, INDC(NDS)-0833, 2021). A site's number counts its element's sites in the structure's order.", "Spin–orbit coupling is left out, which can move the gradients at and beside Ir and Sn. In our tests it moved some heavy elements' by next to nothing, and Bi's in Bi₂Se₃ by over half."], "caution": "Some of these results are doubtful; see the notes after them.", "structure": {"origin_choice": 2, "cell": {"a": 4.554, "c": 10.733}, "sites": [["Sr", "2c", 0.25, 0.25, 0.2459], ["Rh", "2a", 0.75, 0.25, 0], ["Ir", "2c", 0.25, 0.25, 0.631], ["Sn", "2b", 0.75, 0.25, 0.5], ["Sn", "2c", 0.25, 0.25, 0.8762]], "relaxed_in": "r²SCAN", "starting_structure": "a calculated one from the Open Quantum Materials Database"}, "values": {"sites": {"Sr": {"Vzz_1e21_V_per_m2": 2.37, "asymmetry": 0.0, "isotope": "87Sr", "quadrupole_coupling_size_MHz": 17.5, "highest_NQR_line_MHz": 2.92}, "Rh": {"Vzz_1e21_V_per_m2": 2.1, "asymmetry": 0.0}, "Ir": {"Vzz_1e21_V_per_m2": -7.33, "asymmetry": 0.0, "Vzz_axis": "along c (towards a neighbouring Sn)", "isotope": "191Ir", "quadrupole_coupling_size_MHz": 145, "highest_NQR_line_MHz": 72.4}, "Sn1": {"Vzz_1e21_V_per_m2": -7.24, "asymmetry": 0.0}, "Sn2": {"Vzz_1e21_V_per_m2": -9.53, "asymmetry": 0.0}}}, "ground_state": {"method": "r²SCAN", "program": "dft", "energy_above_hull_meV_per_atom": 0, "magnetic_order": "none"}, "notes_on_the_results": {"notes": ["By Löwdin's projections in the DFT code, Ir's d orbitals hold 8.27 electrons, and dxy + dx²−y² − (dxz + dyz)/2 − dz² is +0.02, with z along the axis of Vzz. These counts move charge from anions to cations, so they compare only between sites with like neighbours, and to about 0.03 electron. A positive imbalance makes Vzz more positive, but uneven p orbitals, which aren't counted, often outweigh it.", "The gradient at Ir is less sure than the known error says.", "At Sr, Rh, Sn1 and Sn2, a coarser mesh of k-points may change the gradient by up to a quarter, or by 0.04 × 10²¹ V/m² where it is small."]}, "run_times": {"this_property": ["r²SCAN single point with electric field gradients (10 atoms, 1,800 k-points): 85 s on 4 vCPUs (Intel Xeon).", "r²SCAN single point with electric field gradients on a coarser k-mesh as a check (10 atoms, 784 k-points): 42 s on 4 vCPUs (Intel Xeon).", "r²SCAN single point (10 atoms, 384 k-points): 24 s on 4 vCPUs (AMD EPYC).", "Together these used 10 vCPU-minutes."]}}